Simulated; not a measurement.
{"formula": "C8H10K2N2Zn", "space_group": "C2/c", "property": "surface energy and band edges", "of": {"face": "(1 1 0)", "terminations": ["half a plane of H, with H at 0.59 Å, N at 0.73 Å, H at 0.90 Å, KH (out of KH2) at 1.06 Å and H at 1.27 Å beneath it as cut", "H (out of KH2), with C at 0.70 Å, half a plane of H at 1.16 Å and C at 1.52 Å beneath it as cut"]}, "method": {"name": "r²SCAN+rVV10 on a slab", "program": "dft"}, "notes": ["The cut isn't flat, but goes round some atoms.", "The cut breaks 6.1 K–C (2.92 to 3.25 Å) bonds per nm², for the two new faces together.", "The slab's two sides differ, so its energy and stress are their means, and any pair of numbers is in the order of the terminations.", "The slab is bare and stoichiometric. A learned potential (PET-OMat) chose its cut.", "The remaining notes are on the crystal's structure and ground state.", "The gap in r²SCAN+rVV10 is typically 20 to 30% too narrow, by our tests."], "caution": "Some of these results are doubtful; see the notes after them.", "structure": {"cell": {"a": 14.693, "b": 12.473, "c": 7.048, "beta": 111.52}, "sites": [["K", "4c", 0.25, 0.25, 0], ["K", "4e", 0, 0.1121, 0.25], ["Zn", "4e", 0, 0.8196, 0.25], ["C", "8f", 0.0752, 0.2656, 0.6118], ["C", "8f", 0.0994, 0.0889, 0.96], ["C", "8f", 0.1259, 0.3039, 0.5241], ["C", "8f", 0.1607, 0.0329, 0.0853], ["N", "8f", 0.119, 0.4199, 0.0441], ["H", "8f", 0.059, 0.3873, 0.0616], ["H", "8f", 0.1028, 0.4174, 0.8907], ["H", "8f", 0.1189, 0.499, 0.0789], ["H", "8f", 0.1692, 0.3364, 0.4446], ["H", "8f", 0.2126, 0.0172, 0.6964]], "relaxed_in": "r²SCAN+rVV10", "starting_structure": "a measured one from the Crystallography Open Database", "slab": {"atoms": 138, "thickness_A": 27.6, "surface_cell": {"a": 7.05, "b": 9.64, "gamma": 73.8}}}, "values": {"mean_surface_energy_J_per_m2": null, "ionisation_energy_eV": null, "electron_affinity_eV": null}, "ground_state": {"method": "r²SCAN+rVV10", "program": "dft", "energy_above_hull_meV_per_atom": 384, "magnetic_order": "none"}, "notes_on_the_results": {"notes": ["As cut, the slab has an electric field inside, from a polar cut or from charge that passes between its sides, and it wasn't relaxed. Another termination of this face needn't have one. Such a field tilts a slab's levels, and makes its energy depend on its thickness. So its figures are unreliable, and none is given as a value.", "The remaining notes are on the crystal's structure and ground state.", "Its volume ends 7% smaller than in the measured structure from which it began."], "on_the_method": {"known_error": "None applies, since it gives no value."}}, "run_times": {"this_property": ["The learned potential PET-OMat, first guess at the structure, which DFT may not use (46 atoms): 11 s on 4 vCPUs (Intel Xeon).", "The learned potential PET-OMat, screening and relaxations of candidate slabs, 5 runs: from 4.5 min (at most 128 atoms, 1 face) to 17 min (at most 200 atoms, 6 faces) on 16 vCPUs (AMD EPYC), summing to 50 min.", "r²SCAN+rVV10 relaxation in a fixed cell, 6 runs (cell with vacuum): from 33 s (92 atoms, 6 k-points, 6 steps) to 3.1 min (92 atoms, 6 k-points, 27 steps) on 16 vCPUs (AMD EPYC), summing to 8.8 min.", "r²SCAN+rVV10 single point, 18 runs: from 9 s (46 atoms, 24 k-points) to 7.1 min (138 atoms, 48 k-points, cell with vacuum) on 16 vCPUs (AMD EPYC), summing to 23 min.", "r²SCAN+rVV10 single point with band energies, 5 runs: from 6 s (46 atoms, 12 k-points, bands at 1 k-point) to 91 s (138 atoms, 6 k-points, bands at 14 k-points, cell with vacuum) on 16 vCPUs (AMD EPYC), summing to 4.3 min.", "HSE06 single point with band energies (46 atoms, 12 k-points, bands at 2 k-points): 22 s on 16 vCPUs (AMD EPYC).", "HSE06 single point, 3 runs (92 atoms, cell with vacuum): from 50 s (2 k-points) to 1.9 min (4 k-points) on 16 vCPUs (AMD EPYC), summing to 3.6 min.", "Together these used 24 vCPU-hours.", "These runs were for 5 cuts of its faces together."]}}